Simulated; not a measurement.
{"formula": "Ra3Sc2S6", "space_group": "I4/mmm", "property": "relaxed structure and formation energy", "method": {"name": "r²SCAN+rVV10", "program": "dft", "known_error": "On compounds with a large volume per atom in our tests, it missed measured formation enthalpies by 0.06 eV per atom and volumes by 1.7% on average."}, "notes": ["A learned potential took the relaxation's first steps, and DFT finished it. No distortion of lower symmetry was looked for, except any that an order of spins or orbitals brings, so the crystal may be unstable against one.", "The values with spin–orbit coupling rest on a further run, with no atom moved. All the others leave it out.", "The hull is built from a list of measured and predicted phases of these elements, in the same method. Most of those were relaxed by a learned potential and then loosely by DFT, which in a few left the potential's cell as it was.", "In our tests the cohesive energies of 22 transition metals missed by 0.4 eV per atom on average, and a compound carries its elements' errors in proportion.", "A label such as Ra1 counts that element's sites, in the structure's order.", "The formation energy is relative to bcc Ra, hcp Sc (ferromagnetic in r²SCAN+rVV10, unlike the real metal; the moments lower that metal by about 40 meV per Sc atom) and orthorhombic S₈.", "Our list of phases has no other structure of this formula, so none was compared.", "Nearly all the compounds of Ra from which the hull is built are copies of like elements' compounds, so a missing competing phase is likelier than usual.", "Radium has no stable isotope, so this crystal is radioactive.", "The gap in r²SCAN+rVV10 is typically 20 to 30% too narrow, by our tests."], "values": {"formation_energy_eV_per_atom": -2.304, "energy_above_hull_meV_per_atom": 0, "cohesive_energy_eV_per_atom": 5.2, "band_gap_eV": 1.33, "gap_is_direct": true, "least_direct_gap_eV": 1.33, "density_g_per_cm3": 5.05, "volume_Å3_per_atom": 28.7, "magnetic_order": "none", "formation_energy_with_spin_orbit_eV_per_atom": -2.302, "band_gap_with_spin_orbit_eV": 1.33, "least_direct_gap_with_spin_orbit_eV": 1.33, "dimensions_of_bonding": 3, "is_polar": false, "nearest_neighbours_Å": {"Sc–S": 2.4, "Ra–S": 3.23}, "neighbours": {"Ra1": "8 S at 3.28 Å [RaS₈ cube]", "Ra2": "9 S (1 at 3.23, 4 at 3.44 and 4 at 3.55 Å)", "Sc": "5 S (1 at 2.40 and 4 at 2.54 Å) [ScS₅ square pyramid]", "S1": "1 Sc at 2.40 Å and 5 Ra (1 at 3.23 and 4 at 3.55 Å)", "S2": "2 Sc at 2.54 Å (157° apart) and 4 Ra (2 at 3.28 and 2 at 3.44 Å)"}, "shortest_distances_of_other_pairs_Å": {"Ra–Sc": 3.98}, "lowest_mixture_of_other_formulas": [{"formula": "RaSc2S4", "space_group": "Pnma", "share_of_atoms": 0.636, "formation_energy_eV_per_atom": -2.289, "structure_is_by_analogy": true}, {"formula": "RaS", "space_group": "Fm-3m", "share_of_atoms": 0.364, "formation_energy_eV_per_atom": -2.289, "structure_is_by_analogy": true}], "energy_above_that_mixture_meV_per_atom": -15}, "structure": {"cell": {"a": 4.971, "c": 25.542}, "sites": [["Ra", "2a", 0, 0, 0], ["Ra", "4e", 0, 0, 0.1767], ["Sc", "4e", 0, 0, 0.3968], ["S", "4e", 0, 0, 0.303], ["S", "8g", 0, 0.5, 0.0837]], "relaxed_in": "r²SCAN+rVV10", "before_relaxation": {"source": "a guess, made by putting other elements into another crystal's structure, with its cell estimated from like compounds, by learned potentials and a fit to DFT's volumes", "space_group": "I4/mmm", "cell": {"a": 5.031, "c": 25.565}, "sites": [["Ra", "2a", 0, 0, 0], ["Ra", "4e", 0, 0, 0.1769], ["Sc", "4e", 0, 0, 0.3974], ["S", "4e", 0, 0, 0.3031], ["S", "8g", 0, 0.5, 0.085]]}}, "notes_on_the_results": {"notes": ["Through its 8 S, Ra1 shares faces with 2 Ra, edges with 4 Ra and 8 Sc, and corners with 8 Ra. Through its 9 S, Ra2 shares faces with 5 Ra and 4 Sc, edges with 4 Ra, and corners with 8 Ra and 1 Sc. Through its 5 S, Sc shares faces with 4 Ra, edges with 4 Ra, and corners with 1 Ra and 4 Sc (Sc–S–Sc 157°).", "The relaxed crystal is itself among the listed phases, one built by analogy with a form of Ba₃Sc₂S₆.", "No moments survive from a start with parallel spins.", "The band gap is direct, at the zone-boundary point k = (0.5, 0.5, 0). Here k is in the reciprocal axes of the conventional cell."]}, "run_times": {"relaxation_and_ground_state": ["The learned potential PET-MAD, first guess at the structure, which DFT may not use (11 atoms): 10 s on 4 vCPUs (AMD EPYC).", "r²SCAN+rVV10 single point, 3 runs (11 atoms): from 30 s (25 k-points) to 60 s (49 k-points, spin-polarised) on 4 vCPUs (Intel Xeon), summing to 2.0 min.", "r²SCAN+rVV10 relaxation (11 atoms, 49 k-points, 6 steps): 1.9 min on 4 vCPUs (Intel Xeon).", "r²SCAN+rVV10 single point with band energies (11 atoms, 49 k-points, bands at 49 k-points): 29 s on 16 vCPUs (Intel Xeon).", "r²SCAN+rVV10 single point with band energies, 2 runs (11 atoms, 49 k-points): 28 s (bands at 16 k-points) and 32 s (bands at 10 k-points) on 4 vCPUs (Intel Xeon).", "r²SCAN+rVV10+SOC single point with band energies (11 atoms, 25 k-points, bands at 7 k-points): 44 s on 16 vCPUs (Intel Xeon).", "Together these used 40 vCPU-minutes."]}}